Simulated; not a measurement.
{"formula": "Sr2ZnTeO6", "space_group": "C2/m", "property": "phonon spectrum", "method": {"name": "harmonic phonons by finite displacements in r²SCAN", "program": "Our DFT code for the forces and phonopy 4.13 for the interpolation, with our own scripts for the force constants and sums", "known_error": "In our tests of r²SCAN, 11 of 136 crystals with a measured structure had an imaginary mode, and in 7 crystals whose lowest mode was at 20i to 73i cm⁻¹, VASP's lay within 9 cm⁻¹ of it."}, "notes": ["The force constants are from frozen waves at 6 distinct wavevectors, on a superlattice that is at least 11 Å across.", "The LO–TO splitting is from Born charges and ε∞ found by perturbation theory in our DFT code with r²SCAN.", "The optical frequencies at Γ are without the shift of the longitudinal modes.", "The zone's boundary is listed only where a wave doubles the cell.", "The dispersion's lines are in the reciprocal axes of the conventional cell, and run from Γ up to the wave that doubles the primitive cell. A point with * is interpolated, which is least sure for the lowest branches, and can make a real mode imaginary. At ζ = 0 the longitudinal modes have their shift for that direction. A mode with * that lies below the lowest calculated one may be the interpolation's own error.", "A negative frequency is an imaginary one.", "Wavevectors q are in the reciprocal axes of the conventional cell.", "The values leave out spin–orbit coupling.", "The remaining notes are on the crystal's structure and ground state.", "The gap of an oxide of Zn, Cd, In or tetravalent Sn in r²SCAN is often half the real one."], "caution": "Some of these results are doubtful; see the notes after them.", "values": {"has_imaginary_modes": true, "most_imaginary_frequency_cm-1": -45, "most_imaginary_at": "q = (1, 0, 0)", "highest_frequency_cm-1": 756, "optical_frequencies_at_gamma_cm-1": [57, 63, 135, 137, 140, 144, 144, 161, 180, 189, 191, 193, 249, 273, 311, 356, 364, 378, 399, 410, 428, 545, 546, 642, 649, 657, 737], "highest_longitudinal_frequency_at_gamma_cm-1": 738, "frequencies_at_zone_boundary_cm-1": {"q = (1, 0, 0)": [-45, 88, 103, 118, 120, 129, 137, 142, 155, 159, 185, 188, 199, 217, 250, 271, 305, 312, 356, 383, 391, 412, 446, 458, 546, 645, 654, 660, 699, 732], "q = (0, 0, 1/2)": [64, 74, 85, 98, 115, 123, 130, 144, 159, 160, 182, 191, 199, 212, 225, 236, 292, 334, 364, 372, 376, 393, 456, 465, 603, 606, 609, 617, 723, 755], "q = (1/2, 1/2, 0)": [70, 77, 90, 108, 120, 120, 149, 151, 165, 171, 185, 187, 195, 212, 219, 278, 284, 307, 371, 382, 389, 406, 433, 445, 606, 611, 611, 618, 720, 755], "q = (1, 0, 1/2)": [71, 78, 92, 101, 115, 117, 119, 135, 162, 168, 184, 185, 202, 208, 230, 232, 302, 321, 361, 376, 381, 400, 448, 468, 601, 607, 609, 615, 723, 756], "q = (1/2, 1/2, 1/2)": [86, 96, 101, 105, 107, 119, 132, 133, 153, 176, 193, 198, 209, 217, 233, 272, 292, 317, 367, 374, 393, 395, 446, 463, 548, 651, 652, 659, 699, 731]}, "dispersion_cm-1": {"(ζ, 0, 0)": {"ζ = 0": [0, 0, 0, 57, 63, 135, 137, 140, 144, 158, 161, 180, 191, 192, 249, 257, 273, 311, 356, 378, 399, 410, 428, 448, 545, 546, 642, 657, 735, 737], "ζ = 1/2*": [-43, 72, 100, 108, 113, 121, 129, 139, 143, 150, 166, 191, 204, 216, 228, 260, 288, 310, 354, 381, 394, 421, 430, 453, 543, 596, 642, 655, 712, 742], "ζ = 3/4*": [-45, 89, 106, 113, 121, 121, 141, 142, 149, 166, 174, 191, 193, 215, 244, 268, 300, 311, 355, 386, 387, 416, 441, 457, 544, 637, 644, 656, 703, 737], "ζ = 1": [-45, 88, 103, 118, 120, 129, 137, 142, 155, 159, 185, 188, 199, 217, 250, 271, 305, 312, 356, 383, 391, 412, 446, 458, 546, 645, 654, 660, 699, 732]}, "(0, ζ, 0)": {"ζ = 0": [0, 0, 0, 57, 63, 137, 140, 144, 144, 156, 161, 189, 191, 193, 242, 257, 273, 311, 364, 378, 399, 410, 428, 434, 545, 546, 649, 657, 731, 737], "ζ = 1/2*": [63, 79, 103, 114, 127, 128, 138, 147, 159, 165, 180, 190, 201, 209, 223, 289, 292, 298, 358, 385, 389, 412, 432, 447, 580, 612, 621, 652, 718, 748], "ζ = 1": [-45, 88, 103, 118, 120, 129, 137, 142, 155, 159, 185, 188, 199, 217, 250, 271, 305, 312, 356, 383, 391, 412, 446, 458, 546, 645, 654, 660, 699, 732]}, "(0, 0, ζ)": {"ζ = 0": [0, 0, 0, 57, 63, 135, 137, 140, 144, 148, 164, 180, 189, 191, 249, 258, 273, 311, 356, 369, 399, 410, 428, 463, 545, 546, 642, 653, 736, 737], "ζ = 1/24*": [-4, 9, 19, 60, 65, 135, 137, 140, 144, 148, 162, 180, 188, 194, 249, 258, 273, 311, 356, 369, 399, 410, 429, 464, 545, 546, 642, 653, 735, 739], "ζ = 1/4*": [36, 53, 91, 98, 113, 124, 133, 136, 140, 142, 155, 184, 186, 215, 246, 248, 283, 320, 353, 368, 393, 405, 440, 467, 565, 568, 633, 645, 726, 750], "ζ = 1/2": [64, 74, 85, 98, 115, 123, 130, 144, 159, 160, 182, 191, 199, 212, 225, 236, 292, 334, 364, 372, 376, 393, 456, 465, 603, 606, 609, 617, 723, 755]}}, "density_of_states": {"bin_width_cm-1": 40, "percent_of_modes": [0, 4, 13, 13, 12, 7, 3, 6, 2, 10, 3, 6, 0, 1, 3, 5, 4, 3, 4], "percent_imaginary": 0.1}, "mean_frequency_cm-1": null, "zero_point_energy_meV_per_atom": null, "vibrational_entropy_J_per_K_mol_atoms": null, "isochoric_heat_capacity_J_per_K_mol_atoms": null}, "structure": {"cell": {"a": 9.711, "b": 5.612, "c": 5.671, "beta": 125.55}, "sites": [["Sr", "4i", 0.2501, 0, 0.7473], ["Zn", "2a", 0, 0, 0], ["Te", "2d", 0, 0.5, 0.5], ["O", "4i", 0.2598, 0, 0.2032], ["O", "8j", 0.03, 0.2588, 0.292]], "relaxed_in": "r²SCAN", "starting_structure": "a calculated one from the Open Quantum Materials Database"}, "ground_state": {"method": "r²SCAN", "program": "our DFT code", "energy_above_hull_meV_per_atom": 6, "magnetic_order": "none"}, "notes_on_the_results": {"notes": ["There are imaginary modes at 1 of the 6 wavevectors that were calculated. The lowest calculated mode is 45i cm⁻¹ at the zone-boundary point q = (1, 0, 0). It has 61% of its kinetic energy on O and 39% on Sr. O moves furthest. So the crystal would distort at 0 K, unless zero-point motion prevents it. Heat can make such a structure stable, which harmonic phonons can't show.", "The sums over the modes don't count as values, since they need every mode to be real. With every imaginary mode, which is 0.1% of all, taken as a real one of the same size, the sums over the zone give a mean frequency of 314 cm⁻¹, a zero-point energy of 58.3 meV per atom, and at 298 K an entropy of 23.2 and a heat capacity of 20.0 J/(K·mol of atoms). The lowest gap in the spectrum runs from 334 to 353 cm⁻¹."]}, "run_times": {"this_property": ["Our DFT code, r²SCAN single point, 23 runs (10 atoms, 6×6×6 k-mesh): 20 to 34 s each on 4 vCPUs (AMD EPYC), summing to 9.8 min.", "Our DFT code, r²SCAN single point, 62 runs (20 atoms, 108 k-points): 12 to 32 s each on 16 vCPUs, summing to 17 min.", "Our DFT code, r²SCAN DFPT permittivity and Born charges with their ground state (10 atoms, 5×5×5 k-mesh, further k-points of its own for the field's response): 22 s on 16 vCPUs (AMD EPYC).", "phonopy, phonon spectrum and thermal properties from given force constants (10 atoms): 5 s on 4 vCPUs (AMD EPYC).", "phonopy, phonon density of states from given force constants (10 atoms): 3 s on 4 vCPUs (AMD EPYC).", "phonopy, phonon dispersion from given force constants (10 atoms): 2 s on 4 vCPUs (AMD EPYC).", "Together these used 5.2 vCPU-hours."]}}